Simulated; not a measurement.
{"formula": "Ba2Ac2S5", "space_group": "Cmce", "property": "refractive index and optical absorption", "method": {"name": "r²SCAN+rVV10 by independent particles, moved to HSE06's gap, without excitons, local fields, phonons or spin–orbit coupling", "program": "dft", "known_error": "In our tests on 54 crystals with direct gaps over 1.2 eV, it missed the refractive index measured below the gap by 3% on average, while Abbe numbers were about a quarter too high, and absorption near the edge was often only half the measured."}, "notes": ["The onsets share the error of HSE06's gap. In our tests on 150 semiconductors to which it gave 1 to 4 eV, HSE06 missed the measured gap by 0.3 eV on average, and was up to about 1 eV too narrow in ionic ones.", "Coordinates of k are in the reciprocal axes of the conventional cell.", "The remaining notes are on the crystal's structure and ground state.", "The gap in r²SCAN+rVV10 is typically 20 to 30% too narrow, by our tests."], "caution": "Some of these results are doubtful; see the notes after them.", "structure": {"cell": {"a": 15.29, "b": 8.193, "c": 8.217}, "sites": [["Ba", "8d", 0.2013, 0, 0], ["Ac", "8f", 0, 0.1595, 0.34], ["S", "4a", 0, 0, 0], ["S", "16g", 0.1287, 0.1534, 0.6509]], "relaxed_in": "r²SCAN+rVV10", "starting_structure": "a calculated one from the Alexandria database"}, "values": {"refractive_index_at_long_wavelengths": 2.33, "electronic_permittivity": 5.42, "refractive_index_at_589_nm": 2.44, "refractive_index_at_589_nm_by_polarisation": {"along a": 2.43, "along b": 2.45, "along c": 2.43}, "birefringence_at_long_wavelengths": 0.011, "birefringence_at_589_nm": 0.017, "abbe_number": 16, "onset_of_direct_absorption_at_1_per_μm_eV": 3.14, "onset_above_band_gap_eV": 0.1, "onset_of_direct_absorption_at_10_per_μm_eV": 4.07, "direct_absorption_at_589_nm_per_μm": 0, "efficiency_of_an_ideal_solar_cell_0.5_μm_thick_by_direct_absorption_percent": 2.7}, "ground_state": {"method": "r²SCAN+rVV10", "program": "dft", "energy_above_hull_meV_per_atom": 10, "magnetic_order": "none"}, "notes_on_the_results": {"notes": ["Every transition is moved up by 0.52 eV, which makes the least direct gap 3.06 eV, as in HSE06. That is also its band gap, to within 0.02 eV.", "The transition across r²SCAN+rVV10's least direct gap, at the zone-boundary point k = (1, 0, 0), is weak: its Kane energy 2|p|²/m is 0.26 eV, as a mean over polarisations (0.00 along a, 0.00 along b and 0.77 along c). The first transition at that point whose mean Kane energy is 1 eV or more lies 2.08 eV higher.", "Some polarisation reaches 1 per μm at 3.10 eV, and at 3.75 eV all of them do, a spread of 0.65 eV. By axis, it is first reached at 3.75 eV along a, 3.13 eV along b and 3.10 eV along c.", "Up to 10 eV, the mean ε₂, smoothed by 0.1 eV, has a peak of 9.4 at 6.5 eV.", "Sunlight (AM1.5G) offers 1.6 mA/cm² above the band gap of 3.04 eV, of which a film 500 nm thick on a mirror, with no reflection at its front, absorbs 1.1. With only the radiative loss of a perfect absorber with that gap, a film's efficiency would be 2.7%.", "Spin–orbit coupling, which is left out, narrows the least direct gap by 0.08 eV, and may move the onsets by as much."]}, "run_times": {"this_property": ["HSE06 single point with band energies (18 atoms, 8 k-points, bands at 4 k-points): 32 s on 32 vCPUs (Intel Xeon).", "r²SCAN+rVV10 single point with independent-particle optics (18 atoms, 36 k-points, 159 empty bands, k·p interpolation between the k-points): 2.9 min on 16 vCPUs (AMD EPYC).", "r²SCAN+rVV10 single point with independent-particle optics (18 atoms, 36 k-points, 1 k-point for the optics, 107 empty bands): 1.8 min on 4 vCPUs (Intel Xeon).", "Together these used 70 vCPU-minutes."]}}